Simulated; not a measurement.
{"formula": "KMoTeO6", "space_group": "P-31c", "property": "magnetic ground state among collinear orders", "method": {"name": "r²SCAN", "program": "dft", "known_error": "On insulators without a U in our tests, it told rightly whether a magnet has a net moment or is an antiferromagnet in 124 of 135, missed measured ordered moments by 0.4 μB on average, and gave an order to 9 of 22 that really have none. Its competing phases and elements may have used any of our builds. Put on one zero, their energies agreed within 0.13 meV per atom in nine of ten, but about one magnetic run in fifty ended in another state."}, "notes": ["The moments are spins alone, and a site's is that within a sphere whose radius is about 0.4 of its atom's shortest bond. That holds only a third to three quarters of a 4d or 5d ion's spin.", "The values with spin–orbit coupling rest on a further run, with no atom moved and the spins started along c. All the others leave it out."], "caution": "Some of these results are doubtful; see the notes after them.", "structure": {"cell": {"a": 5.306, "c": 11.668}, "sites": [["K", "2b", 0, 0, 0], ["Mo", "2c", "1/3", "2/3", 0.25], ["Te", "2d", "2/3", "1/3", 0.25], ["O", "12i", 0.0012, 0.4056, 0.6549]], "relaxed_in": "r²SCAN", "starting_structure": "a calculated one from the Alexandria database"}, "values": {"magnetic_order": "antiferromagnetic", "kind_of_order_is_decided_in_this_method": false, "net_moment_μB_per_formula_unit": 0.0, "site_moments_μB": {"Mo": [0.43, -0.43]}, "with_spin_orbit": {"sizes_of_spin_moments_μB": {"Mo": 0.43}}, "without_it_on_the_same_k_points": {"sizes_of_spin_moments_μB": {"Mo": 0.43}}, "list_of_orders": [{"order": "spins opposed in 2/3 of the Mo–Mo pairs at 5.30 Å and 1/3 at 6.59 Å", "energy_meV_per_magnetic_atom": -46}, {"order": "the ground state's order (spins opposed in 2/3 of the Mo–Mo pairs at 5.30 Å and half at 6.59 Å)", "energy_meV_per_magnetic_atom": -46}, {"order": "spins opposed in 2/3 of the Mo–Mo pairs at 5.30 Å and 2/3 at 6.59 Å", "energy_meV_per_magnetic_atom": -46}, {"order": "parallel spins", "energy_meV_per_magnetic_atom": 0}]}, "ground_state": {"method": "r²SCAN", "program": "dft", "energy_above_hull_meV_per_atom": 92}, "notes_on_the_results": {"notes": ["By their coarse meshes of k-points, the list's energies can be several meV off.", "The magnetic order is undecided, since the states that were compared may fill their orbitals differently. The values are for the one that ends lowest. Spins are opposed in 2/3 of the Mo–Mo pairs at 5.31 Å and in half at 6.59 Å.", "This is the lowest state found from seven collinear starts. The list's distances and energies, per Mo, are from rougher runs with fewer k-points, on the structure relaxed from parallel spins. With the two compared states relaxed and with the full k-points, this state lies 51 meV per Mo below parallel spins. The list leaves out further states, from 0.0 up. In the list, the state at 0 is a metal.", "This order drops a symmetry axis through the Mo ions, whose partly filled d level can then take a filling of its orbitals that parallel spins may have missed. So its difference from parallel spins may not be a coupling of the spins, and the order is in doubt.", "In its magnetic order, a distortion shifts atoms by up to 0.02 Å, which is averaged out in the structure that is given.", "Without a U, the gap in r²SCAN of a compound with moments on an open d shell can be several times too narrow."]}}